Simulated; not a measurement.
{"series": "Ions by the loss of CO from RuBr(CO)ₙ, in the gas", "what_changes": "the number of CO ligands, n", "about": "These values are gathered from the members' own records, and the series may have further members that aren't given here. A pair of members is compared in the methods that have both. The methods disagree on it if two put it in opposite orders, each by more than any stated margin, and it's otherwise too close to tell if one is within that margin. Signs are counted likewise. A percentage is null where the mean size is within the margin. Agreement between methods doesn't show that they're right.", "quantities": [{"quantity": "the threshold at 0 K of dissociative ionisation, in eV", "methods_and_checks": ["A threshold is the least energy that an electron has to bring for the parts at rest, with no barrier or resonance calculated, and a negative one means that the step gives out energy. Single points in PySCF, in a triple-zeta basis with diffuse functions (quadruple zeta for CCSD(T)), on ωB97X-D3(BJ) structures, with a shared spin–orbit shift and, unless the value is vertical, zero-point energy. A member may never have been made. Each ion has the lowest form that any start reached. Other isomers weren't searched for, and may lie lower. The check that follows covers only the members that are marked as within it. On 16 measured thresholds of dissociative ionisation (of halomethanes, three hydrides and three carbonyls), ωB97M-V is off by a mean of 0.25 eV (2.1%), which passes the limit of 3% that was set beforehand, as do its trends."], "members": [{"member": "e⁻ + RuBr(CO)3 → RuBr(CO)2⁺ + CO + 2 e⁻", "ωB97M-V": 9.8, "PBE0-D3(BJ)": 10.04, "r²SCAN-D4": 10.07, "B2GP-PLYP-D3(BJ)": 10.01, "CCSD(T)": 9.86}, {"member": "e⁻ + RuBr(CO)4 → RuBr(CO)3⁺ + CO + 2 e⁻", "ωB97M-V": 8.94, "PBE0-D3(BJ)": 9.15, "r²SCAN-D4": 9.2, "B2GP-PLYP-D3(BJ)": 9.18}], "agreement": {"margin": 0.05, "all methods": {"on_each_member's_sign": {"agree": 2, "disagree": 0}, "on_each_pair's_order": {"agree": 1, "disagree": 0}}, "PBE0-D3(BJ) against ωB97M-V": {"on_each_member's_sign": {"agree": 2, "disagree": 0}, "on_each_pair's_order": {"agree": 1, "disagree": 0}, "mean_difference": 0.225, "mean_absolute_difference_as_percent_of_the_mean_size": 2.4, "mean_absolute_difference_in_changes_between_members_as_percent_of_their_mean_size": 3.5}, "r²SCAN-D4 against ωB97M-V": {"on_each_member's_sign": {"agree": 2, "disagree": 0}, "on_each_pair's_order": {"agree": 1, "disagree": 0}, "mean_difference": 0.265, "mean_absolute_difference_as_percent_of_the_mean_size": 2.8, "mean_absolute_difference_in_changes_between_members_as_percent_of_their_mean_size": 1.2}, "B2GP-PLYP-D3(BJ) against ωB97M-V": {"on_each_member's_sign": {"agree": 2, "disagree": 0}, "on_each_pair's_order": {"agree": 1, "disagree": 0}, "mean_difference": 0.225, "mean_absolute_difference_as_percent_of_the_mean_size": 2.4, "mean_absolute_difference_in_changes_between_members_as_percent_of_their_mean_size": 3.5}}}, {"quantity": "the threshold at 0 K of dissociative attachment, with the electron on what remains, in eV", "methods_and_checks": ["A threshold is the least energy that an electron has to bring for the parts at rest, with no barrier or resonance calculated, and a negative one means that the step gives out energy. Single points in PySCF, in a triple-zeta basis with diffuse functions (quadruple zeta for CCSD(T)), on ωB97X-D3(BJ) structures, with a shared spin–orbit shift and, unless the value is vertical, zero-point energy. A member may never have been made. Each ion has the lowest form that any start reached. Other isomers weren't searched for, and may lie lower. Thresholds of attachment aren't checked against measurements."], "members": [{"member": "e⁻ + RuBr(CO)3 → RuBr(CO)2⁻ + CO", "note": "ωB97M-V is 0.40 eV from CCSD(T) for this value, so the main value is unsure.", "ωB97M-V": -1.34, "PBE0-D3(BJ)": -1.3, "r²SCAN-D4": -1.39, "B2GP-PLYP-D3(BJ)": -1.86, "CCSD(T)": -1.74}, {"member": "e⁻ + RuBr(CO)4 → RuBr(CO)3⁻ + CO", "ωB97M-V": -1.67, "PBE0-D3(BJ)": -1.62, "r²SCAN-D4": -1.67, "B2GP-PLYP-D3(BJ)": -2.03}], "agreement": {"margin": 0.05, "all methods": {"on_each_member's_sign": {"agree": 2, "disagree": 0}, "on_each_pair's_order": {"agree": 1, "disagree": 0}}, "PBE0-D3(BJ) against ωB97M-V": {"on_each_member's_sign": {"agree": 2, "disagree": 0}, "on_each_pair's_order": {"agree": 1, "disagree": 0}, "mean_difference": 0.045, "mean_absolute_difference_as_percent_of_the_mean_size": 3.0, "mean_absolute_difference_in_changes_between_members_as_percent_of_their_mean_size": 3.0}, "r²SCAN-D4 against ωB97M-V": {"on_each_member's_sign": {"agree": 2, "disagree": 0}, "on_each_pair's_order": {"agree": 1, "disagree": 0}, "mean_difference": -0.025, "mean_absolute_difference_as_percent_of_the_mean_size": 1.7, "mean_absolute_difference_in_changes_between_members_as_percent_of_their_mean_size": 15.2}, "B2GP-PLYP-D3(BJ) against ωB97M-V": {"on_each_member's_sign": {"agree": 2, "disagree": 0}, "on_each_pair's_order": {"agree": 1, "disagree": 0}, "mean_difference": -0.44, "mean_absolute_difference_as_percent_of_the_mean_size": 29.2, "mean_absolute_difference_in_changes_between_members_as_percent_of_their_mean_size": 48.5}}}]}